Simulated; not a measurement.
{"title": "A matched pair for the selective deposition of Ru: Ru(EtCp)₂, with no inhibitor, on Ru(10-10) and on SiOCH", "precursor": "Ru(EtCp)₂ [bis(ethylcyclopentadienyl)ruthenium]", "co-reactant": "H₂ [hydrogen]", "series": ["Selective deposition: Ru(EtCp)₂ [bis(ethylcyclopentadienyl)ruthenium], with no inhibitor, on two surfaces. The first is each member in turn, and the second is methylated amorphous SiO₂ (a model of SiOCH), with 2.8 Si–CH₃ and 1.4 OH per nm²"], "method": "Plane-wave PAW DFT, on periodic slabs. Learned potentials quenched any glass and proposed the poses and paths, and r²SCAN+rVV10 refined the lowest, so it gives the structures, bond lengths and charges. The other functionals' energies are single points on those structures, with hybrids only where the slab has a gap. A lower pose or path may exist, and only a few sorts of first reaction were searched.", "known_errors": "Such calculations failed our test of whether they predict a measured selectivity. A kinetic rule, which we fixed beforehand, turned their energies into a call of growth on one surface, on the other, or with no selectivity. It was right for 22 of 50 published cases (44%), where always saying “no selectivity” is right for 25. Of the 25 selective cases it got 6 and had 3 backwards, and it called 9 of the other 25 selective. Where all the functionals agreed it was right for 19 of 38. On 24 further cases it got 11, as does that same guess. This tests the slabs, the energies and that rule together, and says nothing of any one energy's accuracy. The simpler comparisons of rates that are given here weren't tested themselves, and neither they nor the methods' agreement should be read as a forecast of whether or where a film grows. Each surface is one small, ideal patch, which is taken to stay as it is. A rate is that of the most reactive site that was found, however scarce, so a face with few such sites can seem as reactive as one with many. Steps, grain boundaries, dirt, later reactions, the precursor's decomposition in the gas and the growth of nuclei are left out, so a ratio of first steps' rates isn't a film's selectivity. This method's transition states missed our check against measurements: r²SCAN+rVV10 put 18 of 19, mostly of small molecules on silicon and metals, lower against the gas than experiments do, and was off by 0.38 eV on average (76% of their mean size, or 3.7 decades in a rate at 250 °C), and rev-vdW-DF2 by 0.30 eV (59%). A second check judged r²SCAN+rVV10's mean errors by pass marks that we fixed beforehand. Its measurements are mostly of small molecules, and its desorptions mostly of weakly bound ones, near 200 K. The 55 free-energy barriers to desorption from metals were 22% off, mostly too high, which passes, but is no better than guessing one value for all (rev-vdW-DF2 was 30% off, mostly too low, and misses). Without Au and Ag r²SCAN+rVV10's error is 32%, which would miss. The 31 on bare oxides and graphite were 18% off, which passes (rev-vdW-DF2 was 29% off, and misses). The 20 prefactors of desorption were 1.5 decades off, mostly too high, which only just passes, but is no better than guessing one value for all. The 16 free-energy barriers to a first reaction on metals were 26% off, mostly too low, which misses (rev-vdW-DF2 was 26% off, mostly too low, and misses). The 14 free-energy barriers to a layer's decomposition on metals were 51% off, mostly too high, which misses, and is no better than guessing one value for all (rev-vdW-DF2 was 50% off, and misses). The worst was four times too high, in a perfect layer that left its fragments no free site, and 3 more layers gave no value. The 10 chances that a precursor reacts at a collision were 4.2 decades off, too high in 8, which misses, and is no better than guessing one value for all (rev-vdW-DF2 was 4.0 decades off, too high in 8, and misses). About half of those references are our estimates from the dose that saturates a face, whereas the calculation is for its best site. The 12 chances that H₂ or CH₄ reacts at a collision with a metal were 1.6 decades off, too high in 12, which passes (rev-vdW-DF2 was 1.0 decades off, too high in 10, and passes). The 43 full layers' densities were 27% off, which misses. On metals the outcome was right for 42 of 43 molecules that react on heating, and 18 of 27 that leave whole, which misses. Another 5 of its slowest cases hadn't ended. No rate was checked for a precursor of Mo, Ru or Hf, on a native oxide, or for any precursor on a layer. The SiOCH slab may not be in its lowest form. ", "definitions": "Energies are electronic ones, in eV, with no zero-point term. A binding energy, a top and a reaction energy count from the surface and the molecule apart, and are negative where they lie lower. A reaction's top is its highest saddle, or what stands in for one, and its products may lie higher still. Its barrier is that top above the whole molecule's bound state, as it's given. No barrier was searched between that state and the gas or a path's start, so the desorption barrier is taken as the binding's size. A reaction's values are those of the site where its path was followed, and its product may lie lower at another. A table of the fastest reaction's rates takes each method's own fastest at each temperature. A star marks what is bound to the surface, and ·H a molecule or ligand that has taken up a hydrogen.", "rates": {"about": "Rates are by transition-state theory, from each named method's energies on r²SCAN+rVV10's structures, with a value for each temperature. The spread is the range of the methods' logarithms. rev-vdW-DF2 and optB88-vdW are close kin, so their agreement shows little. Gases are ideal, with their translation, rigid rotation, symmetry number and spin. Calculated vibrations are r²SCAN+rVV10's harmonic ones, of the whole molecule and of the surface's light atoms that it engages. A small imaginary one counts as real, and any under 50 cm⁻¹ is raised to that. Estimated vibrations come from a rule of ours, which turns a gas's rigid motions into soft vibrations and is fitted to calculated ones, so their prefactors are only typical ones. On 919 calculated states, most of them outside that fit, it misses the free energy's thermal part by 12% on average (about 13-fold in a rate at 280 °C), and by far more with bulky ligands, so it's shifted to match a like calculated state where there is one. Every site is taken to cover 0.2 nm², to match the calculated one, to ignore its neighbours and to trap each molecule that strikes it while it's empty. Desorption follows from that by detailed balance. “At once” marks a constant over kT/h, about 10¹³ s⁻¹, where this theory fails and no spread is given. A reaction's rate is how fast an unreacted site is converted for good, if that were its only reaction. A product can fall back until its by-product leaves, or until a further step uses it up, which is assumed to take a second. Only the time that a site spends unreacted is counted, so a rate can exceed that step's. A reaction with no barrier, whose product lies below the bound molecule, is taken straight from the gas, with no wait as that molecule, so its rate is an upper limit. An H atom that splits off an arriving molecule on a metal is assumed not to return. The rate includes the wait for a molecule, so it can't exceed the collisions, and methods that all reach that limit may still differ on the barrier. Tunnelling, other conformers and a weakly bound molecule's free gliding are left out, so the spread isn't the whole error. These are single steps on an ideal face, and not rates of growth.", "celsius": [150, 250, 350], "pressures_Pa": {"precursor": 10, "co-reactant": 100}}, "surfaces": {"Ru(10-10)": {"is": "bare Ru(10-10)", "note": "In r²SCAN+rVV10 this slab is slightly lower with weak magnetic moments, which are probably an artefact of the functional.", "work_function_eV": {"r²SCAN+rVV10": 4.86}}, "SiOCH": {"is": "methylated amorphous SiO₂ (a model of SiOCH), with 2.8 Si–CH₃ and 1.4 OH per nm²", "note": "This is one patch of 1.5 nm² of one glass, whose sites differ from each other and from other patches'. It has strained small rings, and hollows about 5 Å deep. Its methyls are all on top, where a real low-k film also has them inside, and often pores.", "slab's_band_edges_from_the_vacuum_eV": {"r²SCAN+rVV10": {"highest_filled": -7.73, "lowest_empty": -1.43}, "HSE06-D3(BJ)": {"highest_filled": -8.57, "lowest_empty": -1.24}}}}, "precursor_on_the_clean_surfaces": {"Ru(10-10)": {"cell": "0.92 nm², 64 atoms before the gas, 3×3 k-points and 510 eV", "doubts": ["Some of these results are doubtful; see the notes after them."], "whole_molecule": {"held_by": "5 bonds between its Ru and the face's Ru and 11 bonds between its C and the face's Ru", "shortest_distances_Å": {"its Ru to the face's Ru": 2.39, "its C to the face's Ru": 2.18}, "its_most_stretched_bond": "Ru–C, by 82%", "bader_charge_of_the_bound_molecule_e": -0.84, "binding_energy_eV": {"r²SCAN+rVV10": -3.8, "rev-vdW-DF2": -3.55, "optB88-vdW": -3.43, "spread": "0.37 eV (10%)"}, "vibrations": "calculated", "desorption": {"log10_prefactor_per_second_at_250_C": 17.8, "log10_rate_constant_per_second": {"r²SCAN+rVV10": [-29.3, -20.2, -14.2], "rev-vdW-DF2": [-26.3, -17.8, -12.1], "optB88-vdW": [-24.8, -16.6, -11.1], "spread": [4.5, 3.6, 3.1]}}}, "fastest_reaction_by_r²SCAN+rVV10_at_250_C": {"equation": "Ru(EtCp)₂ → C₁₄H₁₇Ru* + H*, by C–H scission", "doubts": ["Some of these results are doubtful; see the notes after them."], "sort": "scission of one of its C–H bonds", "lengths_at_its_top_Å": {"C–H, parting": 1.52}, "bader_charge_of_the_gas's_atoms_at_its_end_e": -1.18, "barrier_eV": {"r²SCAN+rVV10": 0.31, "rev-vdW-DF2": 0.28, "optB88-vdW": 0.28, "spread": "0.03 eV (10%)"}, "reaction_energy_eV": {"r²SCAN+rVV10": -4.17, "rev-vdW-DF2": -3.9, "optB88-vdW": -3.75, "spread": "0.42 eV (10%)"}, "vibrations": "calculated", "log10_prefactor_per_second_at_250_C": 13.2, "notes_on_the_results": {"doubts": ["On its path the molecule comes near its periodic image, so the values include that contact."]}}, "log10_rate_of_the_fastest_reaction_per_site_per_second": {"r²SCAN+rVV10": [4.2, 4.1, 4.1], "rev-vdW-DF2": [4.2, 4.1, 4.1], "optB88-vdW": [4.2, 4.1, 4.1], "spread": [0.0, 0.0, 0.0]}, "other_reactions": [{"equation": "Ru(EtCp)₂ → Ru(EtCp)* + EtCp*", "doubts": ["Some of these results are doubtful; see the notes after them."], "r²SCAN+rVV10": {"reaction_energy_eV": -3.98}, "notes_on_the_results": {"doubts": ["At 250 °C its product mostly falls back.", "One of its bonds parts where no saddle was located, so its saddle is that of another stage.", "Its saddle is very loose, or another motion's.", "On its path the molecule comes near its periodic image, so the values include that contact.", "Its reaction energy is that of a lower form of the product, to which no way was calculated."]}}], "notes_on_the_results": {"doubts": ["The bound molecule comes within 1.9 Å of its periodic image, so its energy includes that contact.", "The bound molecule has a bond far longer than in the gas (Ru–C, by 82%), so it's only loosely called whole. Its binding, and the barriers that count from it, are those of a molecule that has already opened or partly come apart.", "The program warned of the electronic state or energy of the bound molecule (uncompensated moments)."]}}, "SiOCH": {"cell": "1.45 nm², 109 atoms before the gas, 1×1 k-points and 540 eV", "whole_molecule": {"held_by": "no bond or hydrogen bond, going by distances", "shortest_distances_Å": {"its C to the face's H": 2.1}, "bader_charge_of_the_bound_molecule_e": 0.03, "binding_energy_eV": {"r²SCAN+rVV10": -0.84, "rev-vdW-DF2": -0.77, "optB88-vdW": -1.1, "HSE06-D3(BJ)": -0.97, "ωB97M-V": -0.9, "spread": "0.33 eV (39%)"}, "vibrations": "calculated", "desorption": {"log10_prefactor_per_second_at_250_C": 17.3, "log10_rate_constant_per_second": {"r²SCAN+rVV10": [8.6, 10.3, 11.4], "rev-vdW-DF2": [9.3, 10.9, 11.9], "optB88-vdW": [5.5, 7.8, 9.3], "HSE06-D3(BJ)": [7.0, 9.0, 10.3], "ωB97M-V": [7.8, 9.6, 10.8], "spread": [3.8, 3.1, 2.6]}}}, "fastest_reaction_by_r²SCAN+rVV10_at_250_C": {"equation": "O–H* + Ru(EtCp)₂ → O–Ru(EtCp)* + EtCpH", "doubts": ["Some of these results are doubtful; see the notes after them."], "sort": "exchange of its EtCp with the face's O–H", "lengths_at_its_top_Å": {"O–H, parting": 1.24, "H–C, forming": 1.35, "Ru–O, forming": 2.17}, "barrier_eV": {"r²SCAN+rVV10": 2.02, "rev-vdW-DF2": 1.98, "optB88-vdW": 1.91, "HSE06-D3(BJ)": 2.21, "ωB97M-V": 2.35, "spread": "0.44 eV (22%)"}, "reaction_energy_with_the_by_product_in_the_gas_eV": {"r²SCAN+rVV10": 1.98, "rev-vdW-DF2": 1.89, "optB88-vdW": 1.57, "HSE06-D3(BJ)": 1.96, "ωB97M-V": 2.02, "spread": "0.45 eV (23%)"}, "desorption_barrier_of_the_by_product_eV": {"r²SCAN+rVV10": 1.73, "rev-vdW-DF2": 1.62, "optB88-vdW": 1.71, "HSE06-D3(BJ)": 1.57, "ωB97M-V": 1.57, "spread": "0.16 eV (9%)"}, "vibrations": "calculated", "log10_prefactor_per_second_at_250_C": 12.2, "notes_on_the_results": {"doubts": ["A stretch of its way has no located saddle, and a higher one may lie there."]}}, "log10_rate_of_the_fastest_reaction_per_site_per_second": {"r²SCAN+rVV10": [-18.6, -14.5, -11.5], "rev-vdW-DF2": [-17.8, -13.6, -10.9], "optB88-vdW": [-13.9, -10.6, -8.3], "HSE06-D3(BJ)": [-18.7, -14.3, -11.4], "ωB97M-V": [-19.5, -15.1, -12.5], "spread": [5.6, 4.5, 4.2]}}}, "co_reactant_on_the_clean_surface": {"Ru(10-10)": {"cell": "0.92 nm², 64 atoms before the gas, 3×3 k-points and 510 eV", "doubts": ["Some of these results are doubtful; see the notes after them."], "whole_molecule": {"held_by": "2 bonds between its H and the face's Ru", "shortest_distances_Å": {"its H to the face's Ru": 1.72}, "its_most_stretched_bond": "H–H, by 25%", "bader_charge_of_the_bound_molecule_e": -0.08, "binding_energy_eV": {"r²SCAN+rVV10": -0.73, "rev-vdW-DF2": -0.59, "optB88-vdW": -0.52, "spread": "0.21 eV (29%)"}, "vibrations": "calculated", "desorption": {"log10_prefactor_per_second_at_250_C": 14.5, "log10_rate_constant_per_second": {"r²SCAN+rVV10": [6.3, 7.9, 9.0], "rev-vdW-DF2": [8.0, 9.3, 10.1], "optB88-vdW": [8.9, 10.0, 10.7], "spread": [2.6, 2.1, 1.7]}}}, "fastest_reaction_by_r²SCAN+rVV10_at_250_C": {"equation": "H₂ → H* + H*", "doubts": ["Some of these results are doubtful; see the notes after them."], "sort": "scission of its H–H bond", "bader_charge_of_the_gas's_atoms_at_its_end_e": -0.52, "reaction_energy_eV": {"r²SCAN+rVV10": -1.25, "rev-vdW-DF2": -1.09, "optB88-vdW": -1.02, "spread": "0.23 eV (18%)"}, "vibrations": "calculated", "notes_on_the_results": {"doubts": ["No barrier was found on the path to its product. By r²SCAN+rVV10 at 250 °C its H could return within a second, so its rate holds only if that H is carried off."]}}, "log10_rate_of_the_fastest_reaction_per_site_per_second": {"r²SCAN+rVV10": [6.3, 6.2, 6.2], "rev-vdW-DF2": [6.3, 6.2, 6.2], "optB88-vdW": [6.3, 6.2, 6.2], "spread": [0.0, 0.0, 0.0]}, "notes_on_the_results": {"doubts": ["The bound molecule has a bond far longer than in the gas (H–H, by 25%), so it's only loosely called whole."]}}}, "co_reactant_on_what_the_precursor_leaves_at_250_C": {"SiOCH": {"the_fragment": "It's the product of O–H* + Ru(EtCp)₂ → O–Ru(EtCp)* + EtCpH. The fragment is taken as given. By r²SCAN+rVV10 at 250 °C and 10 Pa it forms at 10^-14.5 s⁻¹ for each site. That first reaction has doubts of its own. An atom that is called the face's may be the fragment's.", "cell": "1.45 nm², 125 atoms before the gas, 1×1 k-points and 540 eV", "whole_molecule": {"held_by": "2 bonds between its H and the face's Ru", "shortest_distances_Å": {"its H to the face's Ru": 1.72}, "its_most_stretched_bond": "H–H, by 15%", "bader_charge_of_the_bound_molecule_e": -0.03, "binding_energy_eV": {"r²SCAN+rVV10": -0.53, "rev-vdW-DF2": -0.43, "optB88-vdW": -0.41, "HSE06-D3(BJ)": -0.53, "ωB97M-V": -0.49, "spread": "0.12 eV (23%)"}, "vibrations": "calculated", "desorption": {"log10_prefactor_per_second_at_250_C": 15.3, "log10_rate_constant_per_second": {"r²SCAN+rVV10": [10.1, 11.1, 11.8], "rev-vdW-DF2": [11.3, 12.1, 12.6], "optB88-vdW": [11.5, 12.2, 12.7], "HSE06-D3(BJ)": [10.1, 11.1, 11.8], "ωB97M-V": [10.6, 11.5, 12.1], "spread": [1.4, 1.1, 0.9]}}}, "fastest_reaction_by_r²SCAN+rVV10_at_250_C": {"equation": "Ru(EtCp)* + H₂ → RuH* + EtCpH", "doubts": ["Some of these results are doubtful; see the notes after them."], "sort": "transfer of its hydrogen to the fragment's EtCp", "lengths_at_its_top_Å": {"H–H, parting": 2.02, "H–C, forming": 1.5, "Ru–H, forming": 1.54}, "reaction_energy_with_the_by_product_in_the_gas_eV": {"r²SCAN+rVV10": 3.14, "rev-vdW-DF2": 3.48, "optB88-vdW": 3.49, "HSE06-D3(BJ)": 3.05, "ωB97M-V": 3.08, "spread": "0.44 eV (14%)"}, "the_same_with_the_product_settled_to_a_lower_form_which_the_rates_do_not_use_eV": {"r²SCAN+rVV10": 3.03, "rev-vdW-DF2": 3.35, "optB88-vdW": 3.36, "HSE06-D3(BJ)": 2.93, "ωB97M-V": 2.91, "spread": "0.45 eV (15%)"}, "desorption_barrier_of_the_by_product_eV": {"r²SCAN+rVV10": 3.23, "rev-vdW-DF2": 3.51, "optB88-vdW": 3.51, "HSE06-D3(BJ)": 3.06, "ωB97M-V": 2.91, "spread": "0.60 eV (19%)"}, "vibrations": "calculated", "log10_prefactor_per_second_at_250_C": 13.3, "notes_on_the_results": {"doubts": ["By r²SCAN+rVV10 at 250 °C its product mostly falls back, so its rate rests on the assumed further step, and would be higher if that is quicker.", "Another proposed path, which might be lower, came to nothing in DFT.", "The total spin changes on its way, and that crossing wasn't calculated."]}}, "other_reactions": [{"equation": "Ru(EtCp)* + H₂ → RuH(EtCp)* + H*, with that H on an atom that held the fragment", "doubts": ["Some of these results are doubtful; see the notes after them."], "r²SCAN+rVV10": {"reaction_energy_eV": 0.22}, "notes_on_the_results": {"doubts": ["At 250 °C its product mostly falls back.", "Its reaction energy is that of a lower form of the product, to which no way was calculated."]}}]}}, "comparison": {"about": "These are calculated steps on ideal slabs, and no forecast of whether or where a film grows, even where the methods agree. A rule that we built on such steps called 22 of 50 published cases of selective deposition rightly (44%), where always saying “no selectivity” gets 25. What follows comes from the same states as the rates above. The precursor's uptake is how often an empty site gains it for at least a second. Where the bound molecule stays that long, every collision is assumed to count, less any that a calculated saddle before that state turns back. Otherwise it's the collisions times the chance of its likeliest reaction that leaves its central atom there. It has a range where a product can fall back or carry that atom off, or where the whole molecule, if it ignored its neighbours, would fill most sites but leaves within a second, as the further step that uses that state up takes a second or no time. Where r²SCAN+rVV10 has a by-product leave within that second, its calculated exit is the further step, and gives no range.", "log10_of_the_precursor's_uptake_on_Ru(10-10)_over_that_on_SiOCH": {"r²SCAN+rVV10": ["18.8 to 22.8", 18.6, 15.6], "rev-vdW-DF2": ["19.1 to 22.0", 17.8, 15.0], "optB88-vdW": ["14.4 to 18.1", 14.7, 12.4], "spread": [4.7, 3.9, 3.2]}, "at_250_C": "By r²SCAN+rVV10, on Ru(10-10) the precursor binds by 3.8 eV and stays, and is assumed to be taken up at every collision, which is an upper limit, as any barrier on its way in is left out. On Ru(10-10) its bound state already has a bond far longer than in the gas, and so is partly reacted. On SiOCH the precursor is taken up by reacting (O–H* + Ru(EtCp)₂ → O–Ru(EtCp)* + EtCpH), at under 10^-10 s⁻¹. On SiOCH part of that reaction's way has no calculated top, so the rate may be too high. Its calculated uptake is at least tenfold faster on Ru(10-10) by all 3 methods."}, "run_times": {"about": "Measured hours of all the calculations that this pair draws on, most of which other records share. A card is a GPU.", "programs": ["dft", "dft", "PET-MAD-S 1.6.0", "dft-python", "simple-dftd3 1.7"], "r²SCAN+rVV10": {"core_hours": 1582.35, "card_hours": 0.04}, "rev-vdW-DF2": {"core_hours": 43.95}, "optB88-vdW": {"core_hours": 33.07}, "HSE06-D3(BJ)": {"core_hours": 10.07, "card_hours": 0.12}, "ωB97M-V": {"core_hours": 32.08, "card_hours": 0.28}, "searches, and other runs": {"core_hours": 200.86, "card_hours": 0.1}}}